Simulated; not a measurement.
{"formula": "YCo4Sn2Ge4", "space_group": "I-42m", "property": "Mössbauer parameters", "of": {"nucleus": "119Sn"}, "method": {"name": "r²SCAN", "program": "dft", "known_error": "In our tests its isomer shifts missed 27 measured ones by 0.12 mm/s on average, and its splittings were typically a quarter off, and too large for tin(II)."}, "notes": ["The parameters are for atoms at rest. Velocities are for the γ ray of 23.87 keV. The splitting has the sign of eQVzz, for the excited level's tabulated quadrupole moment Q of −132 mb (Stone, IAEA, INDC(NDS)-0833, 2021).", "The isomer shift is against CaSnO₃ or SnO₂, from the density at the nucleus by a straight line that is fitted to the measured shifts of 27 sites. How well it ranks similar crystals hasn't been tested.", "Spin–orbit coupling is left out, which can move the gradients at and beside Sn. In our tests it moved some heavy elements' by next to nothing, and Bi's in Bi₂Se₃ by over half.", "The remaining notes are on the crystal's structure and ground state.", "r²SCAN puts the magnetic metals Cr, Fe and Co too low in energy beside many of their compounds, so one that has been made can seem unstable, most of all where that element is among its competing phases. r²SCAN puts grey tin, the reference for Sn, about 0.1 eV per atom too far below white tin, the metal (against the real difference in Mehl et al., arXiv:2010.07168). So a metal's formation energy can be about 0.1 eV too high for each Sn atom, as our fit to measured intermetallics also finds, with a wide scatter. That changes its energy above the hull only where elemental Sn is a competing phase."], "structure": {"cell": {"a": 6.539, "c": 8.357}, "sites": [["Y", "2a", 0, 0, 0], ["Co", "8i", 0.1654, 0.1654, 0.4059], ["Sn", "4c", 0, 0.5, 0], ["Ge", "8i", 0.1771, 0.1771, 0.6962]], "relaxed_in": "r²SCAN", "starting_structure": "a calculated one from the Open Quantum Materials Database"}, "values": {"sites": {"Sn": {"isomer_shift_mm_per_s": 1.81, "quadrupole_splitting_mm_per_s": -2.16, "Vzz_1e21_V_per_m2": 26.1, "asymmetry": 0.0, "Vzz_axis": "along c"}}}, "ground_state": {"method": "r²SCAN", "program": "dft", "energy_above_hull_meV_per_atom": 65, "magnetic_order": "none"}, "notes_on_the_results": {"notes": ["By Löwdin's projections, Sn's valence shell holds 1.37 s and 2.64 p electrons, of which the p orbital along the axis of Vzz holds 0.69 electrons, and the two across it 0.98 each on average. These counts move charge from anions to cations, so they compare only between sites with like neighbours, and to about 0.03 electron. In our tests such counts followed large changes of a gradient, but not always those of about 10%. In a few test crystals an s electron was worth about +3.6 mm/s of shift, and a p electron −0.4."]}, "run_times": {"this_property": ["r²SCAN single point with electric field gradients (11 atoms, 10×10×10 k-mesh): 15 s on 16 vCPUs (AMD EPYC).", "r²SCAN single point with electric field gradients (11 atoms, 8×8×8 k-mesh): 33 s on 4 vCPUs (AMD EPYC).", "r²SCAN single point (11 atoms, 8×8×8 k-mesh): 39 s on 4 vCPUs (AMD EPYC).", "Together these used 8.8 vCPU-minutes."]}}